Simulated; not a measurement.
{"formula": "Ca2FeNbO6", "space_group": "P2_1/c", "property": "band gap", "method": {"name": "HSE06, without phonons or spin–orbit coupling", "program": "dft", "known_error": "In our tests on 44 magnetic insulators of 3d metals, HSE06 missed the measured gap, mostly an edge of absorption, by 0.7 eV on average, and was usually too wide."}, "notes": ["Whether the gap is direct is judged in the zone of the magnetic cell, which is twice as large as the crystal's primitive cell and folds its bands.", "Excitations within a partly filled d shell can absorb light far below this gap.", "The remaining notes are on the crystal's structure and ground state.", "r²SCAN+U can choose the wrong magnetic order, or give one to a crystal that really has none."], "structure": {"cell": {"a": 5.425, "b": 5.569, "c": 9.439, "beta": 124.91}, "sites": [["Ca", "4e", 0.237, 0.0495, 0.7486], ["Fe", "2a", 0, 0, 0], ["Nb", "2d", 0.5, 0, 0.5], ["O", "4e", 0.1605, 0.2025, 0.4544], ["O", "4e", 0.251, 0.7084, 0.4518], ["O", "4e", 0.3416, 0.0272, 0.2521]], "relaxed_in": "r²SCAN+U (U = 2.5 eV on Fe)", "starting_structure": "a calculated one from the Alexandria database"}, "values": {"band_gap_eV": 3.53, "gap_type": "indirect", "least_direct_gap_eV": 3.59, "sizes_of_the_largest_moments_within_atomic_spheres_μB": {"Fe": 4.06}}, "ground_state": {"method": "r²SCAN+U", "program": "dft", "energy_above_hull_meV_per_atom": 0, "band_gap_eV": 2.57, "magnetic_order": "antiferromagnetic"}, "run_times": {"this_property": ["HSE06 single point with band energies (40 atoms, 16 k-points, bands at 3 k-points, spin-polarised): 2.7 min on 16 vCPUs (AMD EPYC)."]}}